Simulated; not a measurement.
{"formula": "Li3Ni2F7", "space_group": "Cmc2_1", "property": "effective masses", "method": {"name": "r²SCAN+U without spin–orbit coupling or phonons, as the bare bands' conductivity masses, averaged over each edge's carriers at 300 K", "program": "The DFT code and BoltzTraP2 26.3.1"}, "notes": ["A carrier's mass is the harmonic mean over directions.", "The distance to the next band is the least at one k-point, among the states within 0.1 eV of the edge.", "The moments are held in their order, which a real crystal may have lost at 300 K. Another order, even of nearly the same energy, can halve or double a heavy mass.", "Values are capped at 50 mₑ. A heavier mass is only rough, and the interpolation's noise can make it far too light.", "These masses can depend strongly on the U, and with the same U two codes differed by a quarter in one of our tests. Real carriers in such a crystal may hop as small polarons, which are left out.", "The remaining notes are on the crystal's structure and ground state.", "In our tests on five chlorides and bromides, the gap in r²SCAN with a U was up to 1.5 eV too narrow. We have tested no fluoride, whose gap may be several eV too narrow.", "r²SCAN+U can choose the wrong magnetic order, or give one to a crystal that really has none."], "caution": "Some of these results are doubtful; see the notes after them.", "structure": {"cell": {"a": 17.853, "b": 5.11, "c": 5.198}, "sites": [["Li", "4a", 0, 0.2427, 0], ["Li", "8b", 0.2031, 0.2775, 0.0867], ["Ni", "8b", 0.1048, 0.2481, 0.5342], ["F", "4a", 0, 0.1143, 0.622], ["F", "8b", 0.075, 0.4139, 0.2023], ["F", "8b", 0.1373, 0.0832, 0.8609], ["F", "8b", 0.2081, 0.3764, 0.4556]], "relaxed_in": "r²SCAN+U (U = 2.4 eV on Ni)", "starting_structure": "a calculated one from the Alexandria database"}, "values": {"electron_mass_mₑ": 27, "electron_masses_by_direction_mₑ": {"along c": 23, "along a": 25, "along b": 36}, "electron_density_of_states_mass_mₑ": 17, "effective_density_of_conduction_states_at_300_K_per_cm3": 1.8e+21, "conduction_bottom_at": "Γ", "distance_to_the_next_conduction_band_of_its_spin_eV": 0.0, "hole_mass_mₑ": 5.2, "hole_masses_by_direction_mₑ": {"along c": 3.4, "along b": 3.6, "along a": "over 50"}, "hole_density_of_states_mass_mₑ": 8.2, "effective_density_of_valence_states_at_300_K_per_cm3": 5.9e+20, "valence_top_at": "Γ", "distance_to_the_next_valence_band_of_its_spin_eV": 0.0}, "ground_state": {"method": "r²SCAN+U", "program": "dft", "energy_above_hull_meV_per_atom": 25, "magnetic_order": "antiferromagnetic"}, "notes_on_the_results": {"notes": ["Holes, whose edge lies at Γ: 3.38 mₑ along c, 3.63 along b and 97 along a, with a harmonic mean of 5.15. Their density-of-states mass, with all bands and valleys, is 8.24 mₑ. At the edge's own wavevector, the next band of its spin lies 0.03 eV lower. Among the states within 0.1 eV of the edge, that vertical distance falls to zero."], "on_the_method": {"known_error": "We have no test on magnets or on bands as narrow as its electrons' and holes', whose masses depend strongly on the functional and the U, and whose real carriers often hop as small polarons."}}, "run_times": {"this_property": ["r²SCAN+U single point with band energies, 4 runs (24 atoms, 200 k-points, spin-polarised): from 50 s (bands at 70 k-points) to 4.4 min (bands at 320 k-points) on 16 vCPUs, summing to 8.9 min.", "BoltzTraP2, band interpolation and Boltzmann transport (24 atoms, 24 bands, 330 irreducible k-points): 8 s on 4 vCPUs (AMD EPYC).", "Together these used 2.4 vCPU-hours."]}}